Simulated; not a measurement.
{"formula": "ZrCu2Al2", "space_group": "I4/mmm", "property": "relaxed structure and formation energy", "method": {"name": "r²SCAN", "program": "dft", "known_error": "On alloys and other crystals with few anions or none in our tests, it missed measured formation enthalpies by 0.05 eV per atom and volumes by 1.5% on average. Its competing phases and elements may have used any of our builds. Put on one zero, their energies agreed within 0.13 meV per atom in nine of ten, but about one magnetic run in fifty ended in another state."}, "notes": ["A learned potential took the relaxation's first steps, and DFT finished it. No distortion of lower symmetry was looked for, except any that an order of spins or orbitals brings, so the crystal may be unstable against one.", "The hull is built from a list of measured and predicted phases of these elements, in the same method. Most of those were relaxed by a learned potential and then loosely by DFT, which in a few left the potential's cell as it was.", "In our tests the cohesive energies of 22 transition metals missed by 0.4 eV per atom on average, and a compound carries its elements' errors in proportion.", "The states at the Fermi level are averaged over about 0.1 eV.", "The formation energy is relative to ω-Zr (lower in r²SCAN than its usual form), fcc Cu and fcc Al.", "Our list of phases has no other structure of this formula, so none was compared."], "values": {"formation_energy_eV_per_atom": -0.349, "energy_above_hull_meV_per_atom": 96, "cohesive_energy_eV_per_atom": 4.48, "band_gap_eV": 0.0, "states_at_fermi_level_per_eV_per_atom": 0.48, "unenhanced_sommerfeld_coefficient_mJ_per_K2_per_mol_of_atoms": 1.13, "density_g_per_cm3": 5.81, "volume_Å3_per_atom": 15.57, "magnetic_order": "none", "dimensions_of_bonding": 3, "is_polar": false, "nearest_neighbours_Å": {"Cu–Cu": 2.26, "Cu–Al": 2.42, "Zr–Cu": 2.98}, "neighbours": {"Zr": "8 Cu at 2.98 Å and 8 Al at 3.21 Å", "Cu": "1 Cu at 2.26 Å, 4 Al at 2.42 Å and 4 Zr at 2.98 Å", "Al": "4 Cu at 2.42 Å, 4 Al at 2.76 Å and 4 Zr at 3.21 Å [distorted cuboctahedron]"}, "shortest_distances_of_other_pairs_Å": {"Zr–Zr": 3.9}, "lowest_mixture_of_other_formulas": [{"formula": "ZrCuAl2", "space_group": "R-3m", "share_of_atoms": 0.443, "formation_energy_eV_per_atom": -0.521, "structure_is_from": "Alexandria"}, {"formula": "Zr6Cu16Al7", "space_group": "Fm-3m", "share_of_atoms": 0.357, "formation_energy_eV_per_atom": -0.39, "structure_is_from": "the Materials Project"}, {"formula": "ZrCu6Al6", "space_group": "Immm", "share_of_atoms": 0.2, "formation_energy_eV_per_atom": -0.373, "structure_is_from": "Alexandria"}], "energy_above_that_mixture_meV_per_atom": 96}, "structure": {"cell": {"a": 3.904, "c": 10.217}, "sites": [["Zr", "2a", 0, 0, 0], ["Cu", "4e", 0, 0, 0.3893], ["Al", "4d", 0, 0.5, 0.25]], "relaxed_in": "r²SCAN", "before_relaxation": {"source": "a calculated one from the Alexandria database", "space_group": "I4/mmm", "cell": {"a": 3.918, "c": 10.375}, "sites": [["Zr", "2a", 0, 0, 0], ["Cu", "4e", 0, 0, 0.3896], ["Al", "4d", 0, 0.5, 0.25]]}}, "notes_on_the_results": {"notes": ["No lower state came from starting with parallel or opposed spins. The first, coarse run had moments, which died in the relaxation."]}, "run_times": {"relaxation_and_ground_state": ["The learned potential PET-MAD, first guess at the structure, which DFT may not use (5 atoms): 12 s on 4 vCPUs (AMD EPYC).", "r²SCAN single point, 10 runs: from 6 s (5 atoms, 400 k-points, light settings) to 26 s (10 atoms, 200 k-points, spin-polarised, light settings) on 4 vCPUs (Intel Xeon), summing to 2.4 min.", "r²SCAN single point (10 atoms, 288 k-points, spin-polarised, light settings): 20 s on 16 vCPUs (Intel Xeon).", "r²SCAN relaxation, 3 runs (5 atoms, 5 steps): from 27 s (512 k-points, spin-polarised) to 39 s (1,125 k-points) on 4 vCPUs (Intel Xeon), summing to 94 s.", "r²SCAN single point with band energies (5 atoms, 576 k-points, bands at 284 k-points): 30 s on 4 vCPUs (Intel Xeon).", "Together these used 24 vCPU-minutes."]}}